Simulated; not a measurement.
{"formula": "ErCo(CN)6·4H2O", "space_group": "Cmcm", "property": "band gap", "method": {"name": "HSE06, without phonons or spin–orbit coupling", "program": "our DFT code", "known_error": "In our tests on eight compounds of Cr, Fe, Co or Ni without moments, HSE06's gap was always wider than the measured one, by 0.5 to 2.3 eV, about as much as it lay above plain r²SCAN's."}, "notes": ["If this gap lies between the filled and the empty d levels of Co, HSE06 may overstate it, since in pyrite it sets such levels over 1 eV farther apart than GW does (Zhang and Jiang, 2021, Front. Chem. 9, 747972).", "Real 4f levels can lie within the gap, and absorb light below it.", "Coordinates of k are in the reciprocal axes of the conventional cell.", "The remaining notes are on the crystal's structure and ground state.", "Er is calculated as trivalent, with its 4f electrons held in the core, so their moment and levels are left out. Its PAW file is pslibrary's, regenerated with an added f projector that was set by agreement with VASP.", "r²SCAN puts the magnetic metals Cr, Fe and Co too low in energy beside many of their compounds, so this crystal's energy above the hull may be too high."], "structure": {"cell": {"a": 7.222, "b": 12.385, "c": 13.321}, "sites": [["Er", "4c", 0, 0.3238, 0.25], ["Co", "4a", 0, 0, 0], ["C", "8f", 0, 0.1368, 0.0571], ["C", "16h", 0.1835, 0.0448, 0.589], ["O", "8f", 0, 0.3446, 0.6013], ["O", "8g", 0.247, 0.7127, 0.25], ["N", "8f", 0, 0.2222, 0.093], ["N", "16h", 0.2, 0.4253, 0.1421], ["H", "8f", 0, 0.3144, 0.5338], ["H", "8f", 0, 0.4223, 0.5939], ["H", "16h", 0.1727, 0.3047, 0.6908]], "relaxed_in": "r²SCAN+rVV10", "starting_structure": "a measured one from the Crystallography Open Database"}, "values": {"band_gap_eV": 6.77, "gap_type": "indirect", "valence_top_at": "zone-boundary point k = (0.5, 0.5, 0)", "conduction_bottom_at": "zone-boundary point k = (0, 1, 0)", "least_direct_gap_eV": 6.82, "least_direct_gap_at": "zone-boundary point k = (0, 1, 0)"}, "ground_state": {"method": "r²SCAN+rVV10", "program": "our DFT code", "energy_above_hull_meV_per_atom": 203, "band_gap_eV": 4.81, "magnetic_order_without_4f_moments": "none"}, "run_times": {"this_property": ["Our DFT code, HSE06 single point with band energies (52 atoms, 12 k-points, bands at 4 k-points): 4.4 min on 16 vCPUs (AMD EPYC)."]}}